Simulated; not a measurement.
{"property": "core-level binding energies and their shifts (XPS)", "surface": "bare C54-TiSi₂(001)", "species": "CF3COOH (trifluoroacetic acid), adsorbed whole. 1 of its O is bonded to 1 Ti of the surface; 1 of its O is bonded to 1 Si and 1 Ti of the surface; 1 of its C is bonded to 1 Si of the surface.", "structure_from": "r²SCAN+rVV10 in our DFT code relaxed it, after a search with a learned potential. It's the lowest structure found in which the adsorbate stays whole, and its reactions, which may lead lower, weren't searched for. In that functional it lies at -2.68 eV from the clean slab and the free adsorbate.", "series": ["Core levels after adsorption of the carboxylic acids, RCOOH, on bare C54-TiSi₂(001), changing the group R", "Core levels after adsorption of CF3COOH on bare silicides and aluminides, changing the compound"], "slab": "The slab was cut from the bulk crystal, with 4 atomic layers. The lowest 2 are held at the bulk's places. Here its cell has 32 Ti, 64 Si, 2 O, 2 C, 3 F and H in all, on 1.57 nm², which makes 0.64 of the added species per nm². This four-layer slab takes a slight (2×1) distortion, which is calculated and not a measured one. The clean face is metastable, as a rearranged form of a slab of 96 atoms lies about 1.1 eV lower in r²SCAN+rVV10.", "definition": "A binding energy is the energy that takes one electron out of that atom's core shell, with the other electrons relaxed and the nuclei held, as in the main line of an X-ray photoelectron spectrum (XPS). It counts from the Fermi level. For a shift from a gas, the clean face's work function is added. A shift is this line less the other, so that a positive one is a higher binding energy. Its initial-state part is the change in the depth of the shell's Kohn–Sham level without a hole, and its final-state part is the rest, which is negative where the hole is better screened. Satellites, multiplets and vibrations are left out.", "method": "Plane-wave PAW DFT in VASP 6.6.1, in r²SCAN, RPBE and PBEsol, all on that one structure, with a cutoff of 450 eV, real-space projectors, Gaussian smearing of 0.15 eV, a Γ-centred 3×3 mesh, and the Coulomb kernel cut off across the vacuum. The PAW files are Ti_sv, Si_GW, O, C, F and H. Each energy is the difference of two self-consistent total energies, with and without the hole (ΔSCF). The hole is spherical and has no spin, and the rest of the core is frozen. The runs have no spin. The electron goes to the Fermi level. Our own classical correction, for a charge and its mirror image with the calculated dipole, takes out the repulsion of the hole's periodic images. Charges are Bader's, from critic2, and count the hole's own. They're only a rough guide to a shift, since a hole makes its atom's basin swell, and the border between two atoms of one element moves easily. So a species' gain of Bader electrons overstates what the hole draws from the slab, most of all where its atom is bonded to the surface. A bond here is a distance within about 0.4 Å of the sum of two covalent radii.", "scale": "The calculation gives only differences, so each functional is made to match one measured line of each element, which no shift depends on: O 1s at 539.9 eV in H2O gas (as given by Ozaki et al., 2016); C 1s at 290.84 eV in CH4 gas (as given by Wang and Chong, 2025); F 1s at 694.31 eV in HF gas (as given by Beach, 1985); Ti 2p3/2 at 453.8 eV from the Fermi level in titanium (as given by the X-Ray Data Booklet); Si 2p3/2 at 107.1 eV in SiH4 gas (our estimate from the 107.3 eV that Ozaki et al., 2016 give for Si 2p, which we take for the doublet's centre).", "known_errors": "Our lab check was on faces of metals, clean and with atoms or small molecules. r²SCAN missed 19 measured shifts of the substrate's own top atoms by 0.07 eV on average, or 20% of their mean size (RPBE by 0.06 eV and PBEsol by 0.06 eV), and by 0.1 at most, and had the right sign in 15 of the 15 of 0.2 eV or more. It missed 34 binding energies by 0.20 eV on average, or 0.05% (RPBE by 0.26 eV and PBEsol by 0.27 eV), and by 0.7 at most. In a change of those from one species or surface to another it missed by 0.29 eV, or 23% of the changes' mean size. That met our own marks. It had no case like this one, with such a species on this sort of substrate, so these values' errors may be larger. The scale of Ti is set in a metallic crystal, and carries over to other materials less well. On such scales r²SCAN's binding energies of gases were off from measurements by -0.1 to +0.1 eV for Sn, -1.2 to -0.3 eV for Ti, -1.1 to -0.3 eV for Cr, +0.3 to +0.4 eV for Fe and +0.2 to +0.9 eV for Co (at most 0.3%), and no other element was tested. A distance between such a line and another element's has that error too, and shifts between like compounds should be surer. On the molecules by which we chose the PAW files, r²SCAN's shifts differed on average from those of all-electron PySCF, whose whole core relaxes, by 0.03 eV for O (2%; 8 molecules; 0.05 eV in the final-state part alone), 0.05 eV for C (1%; 10 molecules; 0.03 eV in the final-state part alone), 0.03 eV for F (3%; 8 molecules; 0.01 eV in the final-state part alone), 0.09 eV for Ti (3%; 3 molecules; 0.10 eV in the final-state part alone) and 0.18 eV for Si (7%; 6 molecules; 0.11 eV in the final-state part alone). In tests on Al, Cu or Ru, a line moved by 0.02 eV on average and 0.07 at most with the holes twice as far apart, at the same coverage (6 holes, in PBEsol); by 0.01 eV on average and 0.02 at most with a finer k-mesh (6 holes, in PBEsol); by 0.04 eV on average and 0.14 at most with a cutoff of 600 eV and exact projectors (6 holes, in r²SCAN). At the top of a tall species the holes' distance moved one by 0.11 eV. No thicker slab of a metal was tested. No shift of a surface species from a free molecule was checked against measurements, and such a one also has the error of the face's vacuum level. The lines are for this coverage, and include the field of the species in the other cells. In three PBEsol tests outside metals, a quarter of the coverage moved a line by 0.14 to 0.37 eV, or 14 to 27% of the species' change to the vacuum level. A line also depends on its structure: bonds 0.02 Å shorter moved one molecule's Hf 4f by 0.22 eV.", "substrate": {"about": "Its own lines are of a hole in a supercell of 108 atoms of the bulk crystal, at the slab's calculated lattice. The scales' crystals have lattices of their own, so even a pure metal's line can differ a little from the one that sets its scale.", "binding_energy_eV": {"Ti 2p3/2": {"r²SCAN": 453.35, "RPBE": 453.39, "PBEsol": 453.36}, "Si 2p3/2": {"r²SCAN": 98.97, "RPBE": 99.08, "PBEsol": 99.16}}, "clean_face's_work_function_eV": {"r²SCAN": 3.76, "RPBE": 3.66, "PBEsol": 3.84}, "work_function_with_the_species_in_r²SCAN_eV": 3.85}, "lines": [{"line": "O 1s", "atom": "O1", "which_is": "O in CF3COOH, bonded to C, and to Si and Ti of the surface", "atoms_like_it_with_itself": 1, "bond_lengths_ang": {"C": [1.4], "surface Si": [1.84], "surface Ti": [2.32]}, "height_over_the_clean_face's_outermost_heavy_atom_ang": 1.5, "binding_energy_eV": {"r²SCAN": 532.34, "RPBE": 532.23, "PBEsol": 532.41}, "shifts": [{"from": "free CF3COOH's O bonded to C", "eV": {"RPBE": -3.39, "PBEsol": -3.23}, "initial-state_part_in_r²SCAN_eV": 0.2, "final-state_part_in_r²SCAN_eV": -3.56}], "in_r²SCAN": {"bader_charge_without_and_with_the_hole_e": [-1.35, -0.83], "species'_gain_of_bader_electrons_with_the_hole": 0.42, "correction_for_the_hole's_images_already_included_eV": -0.01}}, {"line": "C 1s", "atom": "C2", "which_is": "C in CF3COOH, bonded to 2 O and C, and to Si of the surface", "atoms_like_it_with_itself": 1, "bond_lengths_ang": {"O": [1.4, 1.45], "C": [1.52], "surface Si": [1.99]}, "height_over_the_clean_face's_outermost_heavy_atom_ang": 1.7, "binding_energy_eV": {"r²SCAN": 287.72, "RPBE": 287.58, "PBEsol": 287.7}, "shifts": [{"from": "free CF3COOH's C bonded to 2 O and C", "eV": {"r²SCAN": -4.92, "RPBE": -4.78, "PBEsol": -4.69}, "initial-state_part_in_r²SCAN_eV": -1.24, "final-state_part_in_r²SCAN_eV": -3.68}], "in_r²SCAN": {"bader_charge_without_and_with_the_hole_e": [0.51, -0.17], "species'_gain_of_bader_electrons_with_the_hole": 0.47, "correction_for_the_hole's_images_already_included_eV": -0.01}}, {"line": "F 1s", "atom": "F3", "which_is": "F in CF3COOH, bonded to C", "atoms_like_it_with_itself": 3, "bond_lengths_ang": {"C": [1.34]}, "height_over_the_clean_face's_outermost_heavy_atom_ang": 3.2, "binding_energy_eV": {"r²SCAN": 688.57, "RPBE": 688.42, "PBEsol": 688.43}, "shifts": [{"from": "free CF3COOH's F bonded to C", "eV": {"r²SCAN": -2.24, "RPBE": -2.29, "PBEsol": -2.27}, "initial-state_part_in_r²SCAN_eV": -0.24, "final-state_part_in_r²SCAN_eV": -2.0}], "in_r²SCAN": {"bader_charge_without_and_with_the_hole_e": [-0.67, 0.04], "species'_gain_of_bader_electrons_with_the_hole": 0.32, "range_of_the_like_atoms'_initial-state_shifts_from_this_one_eV": [-0.03, 0.09], "correction_for_the_hole's_images_already_included_eV": -0.08}}, {"line": "O 1s", "atom": "O4", "which_is": "O in CF3COOH, bonded to H and C, and to Ti of the surface", "atoms_like_it_with_itself": 1, "bond_lengths_ang": {"H": [0.97], "C": [1.45], "surface Ti": [2.19]}, "height_over_the_clean_face's_outermost_heavy_atom_ang": 2.0, "binding_energy_eV": {"r²SCAN": 534.25, "RPBE": 534.1, "PBEsol": 534.2}, "shifts": [{"from": "free CF3COOH's O bonded to H and C", "eV": {"r²SCAN": -3.35, "RPBE": -3.4, "PBEsol": -3.28}, "initial-state_part_in_r²SCAN_eV": -0.33, "final-state_part_in_r²SCAN_eV": -3.02}], "in_r²SCAN": {"bader_charge_without_and_with_the_hole_e": [-1.19, -0.84], "species'_gain_of_bader_electrons_with_the_hole": 0.47, "correction_for_the_hole's_images_already_included_eV": -0.01}}, {"line": "C 1s", "atom": "C5", "which_is": "C in CF3COOH, bonded to 3 F and C", "atoms_like_it_with_itself": 1, "bond_lengths_ang": {"F": [1.34, 1.34, 1.35], "C": [1.52]}, "height_over_the_clean_face's_outermost_heavy_atom_ang": 3.0, "binding_energy_eV": {"r²SCAN": 292.53, "RPBE": 292.18, "PBEsol": 292.23}, "shifts": [{"from": "free CF3COOH's C bonded to 3 F and C", "eV": {"r²SCAN": -2.84, "RPBE": -2.88, "PBEsol": -2.85}, "initial-state_part_in_r²SCAN_eV": -0.45, "final-state_part_in_r²SCAN_eV": -2.39}], "in_r²SCAN": {"bader_charge_without_and_with_the_hole_e": [1.83, 0.82], "species'_gain_of_bader_electrons_with_the_hole": 0.49, "correction_for_the_hole's_images_already_included_eV": -0.04}}, {"line": "Ti 2p3/2", "atom": "Ti6", "which_is": "surface Ti bonded to 8 Si, and to O of the species", "atoms_like_it_with_itself": 2, "bond_lengths_ang": {"Si": "2.56 to 2.91", "species O": [2.32]}, "height_over_the_clean_face's_outermost_heavy_atom_ang": 0.0, "binding_energy_eV": {"r²SCAN": 453.92, "RPBE": 453.91, "PBEsol": 453.89}, "shifts": [{"from": "the substrate's own line", "eV": {"r²SCAN": 0.56, "RPBE": 0.52, "PBEsol": 0.53}, "initial-state_part_in_r²SCAN_eV": 0.92, "final-state_part_in_r²SCAN_eV": -0.36}], "in_r²SCAN": {"bader_charge_without_and_with_the_hole_e": [1.29, 0.89], "correction_for_the_hole's_images_already_included_eV": 0.0}}, {"line": "Si 2p3/2", "atom": "Si7", "which_is": "surface Si bonded to 2 Si and 4 Ti, and to C of the species", "atoms_like_it_with_itself": 1, "bond_lengths_ang": {"Si": [2.51, 2.53], "Ti": [2.61, 2.63, 2.84, 2.91], "species C": [1.99]}, "height_over_the_clean_face's_outermost_heavy_atom_ang": 0.0, "binding_energy_eV": {"r²SCAN": 99.38, "RPBE": 99.45, "PBEsol": 99.53}, "shifts": [{"from": "the substrate's own line", "eV": {"r²SCAN": 0.4, "RPBE": 0.37, "PBEsol": 0.37}, "initial-state_part_in_r²SCAN_eV": 0.35, "final-state_part_in_r²SCAN_eV": 0.05}], "in_r²SCAN": {"bader_charge_without_and_with_the_hole_e": [0.07, -0.6], "correction_for_the_hole's_images_already_included_eV": 0.0}}, {"line": "Si 2p3/2", "atom": "Si8", "which_is": "surface Si bonded to 3 Si and 4 Ti, and to O of the species", "atoms_like_it_with_itself": 1, "bond_lengths_ang": {"Si": [2.5, 2.56, 2.61], "Ti": [2.58, 2.61, 2.71, 2.98], "species O": [1.84]}, "height_over_the_clean_face's_outermost_heavy_atom_ang": 0.0, "binding_energy_eV": {"r²SCAN": 99.83, "RPBE": 99.87, "PBEsol": 99.94}, "shifts": [{"from": "the substrate's own line", "eV": {"r²SCAN": 0.85, "RPBE": 0.79, "PBEsol": 0.79}, "initial-state_part_in_r²SCAN_eV": 0.83, "final-state_part_in_r²SCAN_eV": 0.02}], "in_r²SCAN": {"bader_charge_without_and_with_the_hole_e": [0.11, -0.44], "correction_for_the_hole's_images_already_included_eV": 0.0}}], "agreement_of_the_functionals": {"shifts_whose_sign_they_agree_on": 8, "shifts_whose_sign_they_disagree_on": 0, "their_mean_span": "0.09 eV, or 4% of the shifts' mean size"}, "clean_face's_top_atoms'_binding_energies_in_r²SCAN_eV": ["Si bonded to 2 Si and 4 Ti, 0.1 Å deep: 99.04", "Ti bonded to 8 Si, 0.1 Å deep: 453.74", "Ti bonded to 10 Si, 2.2 Å deep: 453.35", "Ti bonded to 10 Si, 2.1 Å deep: 453.68", "Si bonded to 2 Si and 5 Ti, 2.2 Å deep: 99.11"], "structure": {"about": "In Å, with z along the outward normal. The atoms with lines are numbered, and the rest of the species and the slab's nearest atoms follow.", "cell_ang": [[12.547, 0.0, 0.0], [-1.763, 12.492, 0.0], [0.0, 0.0, 21.0]], "atoms": ["O1 0.00 0.00 0.00", "C2 -0.31 -1.35 0.25", "F3 0.32 -3.07 1.75", "O4 -1.73 -1.50 0.49", "C5 0.40 -1.75 1.54", "Ti6 1.80 0.02 -1.47", "Si7 0.08 -2.33 -1.45", "Si8 -0.83 0.67 -1.50", "F -0.15 -1.14 2.61", "F 1.70 -1.41 1.51", "H -2.02 -0.87 1.18", "Ti -2.68 -1.66 -1.47", "Si -1.28 1.78 -3.70", "Si 2.59 -2.47 -1.55", "Si 0.45 -3.44 -3.68", "Si 1.33 1.30 -3.63", "Si -3.38 0.83 -1.55", "Ti -0.41 -0.84 -3.55", "Ti -1.81 3.09 -1.56", "Ti 1.01 -4.76 -1.57", "Si 0.88 2.65 -1.51", "Si 2.29 -1.32 -3.66", "Si -1.70 -4.28 -1.51", "Si 3.68 1.93 -1.48", "Si 4.49 -0.46 -1.49", "Si -2.17 -2.95 -3.63", "Ti 4.08 0.74 -3.70", "Si -3.13 -0.33 -3.67"]}, "run_times": ["the ground state of a slab in VASP, in PBEsol and then RPBE and then r²SCAN (104 atoms): 2,547 s on 16 vCPUs (Intel Xeon).", "a core hole of a slab in VASP, in PBEsol and then RPBE and then r²SCAN, 8 runs (104 atoms): 2,648 to 4,979 s each on 16 vCPUs (AMD EPYC, Intel Xeon)."]}